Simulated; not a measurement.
{"series": "Ions by the loss of Cl from CoClX2, in the gas", "what_changes": "the ligand X", "about": "These values are gathered from the members' own records, and the series may have further members that aren't given here. A pair of members is compared in the methods that have both. The methods disagree on it if two put it in opposite orders, each by more than any stated margin, and it's otherwise too close to tell if one is within that margin. Signs are counted likewise. A percentage is null where the mean size is within the margin. Agreement between methods doesn't show that they're right.", "quantities": [{"quantity": "the threshold at 0 K of dissociative attachment, with the electron on what is lost, in eV", "methods_and_checks": ["A threshold is the least energy that an electron has to bring for the parts at rest, with no barrier or resonance calculated, and a negative one means that the step gives out energy. Single points in PySCF, in a triple-zeta basis with diffuse functions (quadruple zeta for CCSD(T)), on ωB97X-D3(BJ) structures, with a shared spin–orbit shift and, unless the value is vertical, zero-point energy. A member may never have been made. Each ion has the lowest form that any start reached. Other isomers weren't searched for, and may lie lower. Thresholds of attachment aren't checked against measurements."], "members": [{"member": "e⁻ + CoH2Cl → CoH2 + Cl⁻ (X = H)", "note": "The methods disagree on the spin of CoH2Cl: the quintet is lower in PBE0-D3(BJ), by up to 0.13 eV. The relaxed CoH2Cl is taken as the singlet in every method. ωB97M-V is 0.40 eV from CCSD(T) for this value, so the main value is unsure. Its own record has more doubts.", "ωB97M-V": -1.31, "PBE0-D3(BJ)": -1.4, "r²SCAN-D4": -0.71, "B2GP-PLYP-D3(BJ)": -1.03, "CCSD(T)": -0.91}, {"member": "e⁻ + CoF2Cl → CoF2 + Cl⁻ (X = F)", "ωB97M-V": -1.72, "PBE0-D3(BJ)": -1.45, "r²SCAN-D4": -0.85, "B2GP-PLYP-D3(BJ)": -1.8, "CCSD(T)": -1.52}, {"member": "e⁻ + CoClBr2 → CoBr2 + Cl⁻ (X = Br)", "ωB97M-V": -1.94, "PBE0-D3(BJ)": -1.52, "r²SCAN-D4": -0.97, "B2GP-PLYP-D3(BJ)": -1.73, "CCSD(T)": -1.63}], "agreement": {"margin": 0.05, "all methods": {"on_each_member's_sign": {"agree": 3, "disagree": 0}, "on_each_pair's_order": {"agree": 1, "disagree": 1, "too_close_to_tell": 1}}, "PBE0-D3(BJ) against ωB97M-V": {"on_each_member's_sign": {"agree": 3, "disagree": 0}, "on_each_pair's_order": {"agree": 2, "disagree": 0, "too_close_to_tell": 1}, "mean_difference": 0.2, "mean_absolute_difference_as_percent_of_the_mean_size": 15.7, "mean_absolute_difference_in_changes_between_members_as_percent_of_their_mean_size": 81.0}, "r²SCAN-D4 against ωB97M-V": {"on_each_member's_sign": {"agree": 3, "disagree": 0}, "on_each_pair's_order": {"agree": 3, "disagree": 0}, "mean_difference": 0.813, "mean_absolute_difference_as_percent_of_the_mean_size": 49.1, "mean_absolute_difference_in_changes_between_members_as_percent_of_their_mean_size": 58.7}, "B2GP-PLYP-D3(BJ) against ωB97M-V": {"on_each_member's_sign": {"agree": 3, "disagree": 0}, "on_each_pair's_order": {"agree": 2, "disagree": 1}, "mean_difference": 0.137, "mean_absolute_difference_as_percent_of_the_mean_size": 11.5, "mean_absolute_difference_in_changes_between_members_as_percent_of_their_mean_size": 57.1}, "CCSD(T) against ωB97M-V": {"on_each_member's_sign": {"agree": 3, "disagree": 0}, "on_each_pair's_order": {"agree": 3, "disagree": 0}, "mean_difference": 0.303, "mean_absolute_difference_as_percent_of_the_mean_size": 18.3, "mean_absolute_difference_in_changes_between_members_as_percent_of_their_mean_size": 31.7}}}, {"quantity": "the threshold at 0 K of dissociative ionisation, in eV", "methods_and_checks": ["A threshold is the least energy that an electron has to bring for the parts at rest, with no barrier or resonance calculated, and a negative one means that the step gives out energy. Single points in PySCF, in a triple-zeta basis with diffuse functions (quadruple zeta for CCSD(T)), on ωB97X-D3(BJ) structures, with a shared spin–orbit shift and, unless the value is vertical, zero-point energy. A member may never have been made. Each ion has the lowest form that any start reached. Other isomers weren't searched for, and may lie lower. The check that follows covers only the members that are marked as within it. On 16 measured thresholds of dissociative ionisation (of halomethanes, three hydrides and three carbonyls), ωB97M-V is off by a mean of 0.25 eV (2.1%), which passes the limit of 3% that was set beforehand, as do its trends."], "members": [{"member": "e⁻ + CoH2Cl → CoH2⁺ (rearranged) + Cl + 2 e⁻ (X = H)", "note": "CoH2⁺ has 1 new H–H contact at a bonding distance (0.79 Å). So this value isn't comparable with an intact ion's. The methods disagree on the spin of CoH2Cl: the quintet is lower in PBE0-D3(BJ), by up to 0.13 eV. The relaxed CoH2Cl is taken as the singlet in every method. ωB97M-V is 0.48 eV from CCSD(T) for this value, so the main value is unsure. Its own record has more doubts.", "ωB97M-V": 9.6, "PBE0-D3(BJ)": 9.55, "r²SCAN-D4": 10.39, "B2GP-PLYP-D3(BJ)": 9.55, "CCSD(T)": 10.08}, {"member": "e⁻ + CoF2Cl → CoF2⁺ + Cl + 2 e⁻ (X = F)", "ωB97M-V": 13.12, "PBE0-D3(BJ)": 13.09, "r²SCAN-D4": 13.25, "B2GP-PLYP-D3(BJ)": 13.04, "CCSD(T)": 13.17}, {"member": "e⁻ + CoClBr2 → CoBr2⁺ + Cl + 2 e⁻ (X = Br)", "note": "The triplet of CoBr2⁺ lies too close to its quintet to be sure of its spin.", "ωB97M-V": 12.1, "PBE0-D3(BJ)": 11.96, "r²SCAN-D4": 12.13, "B2GP-PLYP-D3(BJ)": 11.83, "CCSD(T)": 12.07}], "agreement": {"margin": 0.05, "all methods": {"on_each_member's_sign": {"agree": 3, "disagree": 0}, "on_each_pair's_order": {"agree": 3, "disagree": 0}}, "PBE0-D3(BJ) against ωB97M-V": {"on_each_member's_sign": {"agree": 3, "disagree": 0}, "on_each_pair's_order": {"agree": 3, "disagree": 0}, "mean_difference": -0.0733, "mean_absolute_difference_as_percent_of_the_mean_size": 0.6, "mean_absolute_difference_in_changes_between_members_as_percent_of_their_mean_size": 3.1}, "r²SCAN-D4 against ωB97M-V": {"on_each_member's_sign": {"agree": 3, "disagree": 0}, "on_each_pair's_order": {"agree": 3, "disagree": 0}, "mean_difference": 0.317, "mean_absolute_difference_as_percent_of_the_mean_size": 2.7, "mean_absolute_difference_in_changes_between_members_as_percent_of_their_mean_size": 21.6}, "B2GP-PLYP-D3(BJ) against ωB97M-V": {"on_each_member's_sign": {"agree": 3, "disagree": 0}, "on_each_pair's_order": {"agree": 3, "disagree": 0}, "mean_difference": -0.133, "mean_absolute_difference_as_percent_of_the_mean_size": 1.1, "mean_absolute_difference_in_changes_between_members_as_percent_of_their_mean_size": 6.3}, "CCSD(T) against ωB97M-V": {"on_each_member's_sign": {"agree": 3, "disagree": 0}, "on_each_pair's_order": {"agree": 3, "disagree": 0}, "mean_difference": 0.167, "mean_absolute_difference_as_percent_of_the_mean_size": 1.6, "mean_absolute_difference_in_changes_between_members_as_percent_of_their_mean_size": 14.5}}}, {"quantity": "the threshold at 0 K of dissociative attachment, with the electron on what remains, in eV", "methods_and_checks": ["A threshold is the least energy that an electron has to bring for the parts at rest, with no barrier or resonance calculated, and a negative one means that the step gives out energy. Single points in PySCF, in a triple-zeta basis with diffuse functions (quadruple zeta for CCSD(T)), on ωB97X-D3(BJ) structures, with a shared spin–orbit shift and, unless the value is vertical, zero-point energy. A member may never have been made. Each ion has the lowest form that any start reached. Other isomers weren't searched for, and may lie lower. Thresholds of attachment aren't checked against measurements."], "members": [{"member": "e⁻ + CoH2Cl → CoH2⁻ + Cl (X = H)", "note": "The methods disagree on the spin of CoH2Cl: the quintet is lower in PBE0-D3(BJ), by up to 0.13 eV. The relaxed CoH2Cl is taken as the singlet in every method. ωB97M-V is 0.43 eV from CCSD(T) for this value, so the main value is unsure. Its own record has more doubts.", "ωB97M-V": 0.81, "PBE0-D3(BJ)": 0.76, "r²SCAN-D4": 1.2, "B2GP-PLYP-D3(BJ)": 0.9, "CCSD(T)": 1.24}, {"member": "e⁻ + CoF2Cl → CoF2⁻ + Cl (X = F)", "note": "In the reference determinant of CCSD(T), CoF2⁻ is a mixture of spins (⟨S²⟩ is 2.35, against 2.00 for a pure triplet), which makes CCSD(T) and B2GP-PLYP-D3(BJ) less sure.", "ωB97M-V": -0.08, "PBE0-D3(BJ)": 0.24, "r²SCAN-D4": 0.62, "B2GP-PLYP-D3(BJ)": 0.04, "CCSD(T)": 0.12}, {"member": "e⁻ + CoClBr2 → CoBr2⁻ + Cl (X = Br)", "ωB97M-V": -1.02, "PBE0-D3(BJ)": -0.54, "r²SCAN-D4": 0.0, "B2GP-PLYP-D3(BJ)": -1.12, "CCSD(T)": -0.72}], "agreement": {"margin": 0.05, "all methods": {"on_each_member's_sign": {"agree": 1, "disagree": 1, "too_close_to_tell": 1}, "on_each_pair's_order": {"agree": 3, "disagree": 0}}, "PBE0-D3(BJ) against ωB97M-V": {"on_each_member's_sign": {"agree": 2, "disagree": 1}, "on_each_pair's_order": {"agree": 3, "disagree": 0}, "mean_difference": 0.25, "mean_absolute_difference_as_percent_of_the_mean_size": 44.5, "mean_absolute_difference_in_changes_between_members_as_percent_of_their_mean_size": 29.0}, "r²SCAN-D4 against ωB97M-V": {"on_each_member's_sign": {"agree": 1, "disagree": 1, "too_close_to_tell": 1}, "on_each_pair's_order": {"agree": 3, "disagree": 0}, "mean_difference": 0.703, "mean_absolute_difference_as_percent_of_the_mean_size": 110.5, "mean_absolute_difference_in_changes_between_members_as_percent_of_their_mean_size": 34.4}, "B2GP-PLYP-D3(BJ) against ωB97M-V": {"on_each_member's_sign": {"agree": 2, "disagree": 0, "too_close_to_tell": 1}, "on_each_pair's_order": {"agree": 3, "disagree": 0}, "mean_difference": 0.0367, "mean_absolute_difference_as_percent_of_the_mean_size": 16.2, "mean_absolute_difference_in_changes_between_members_as_percent_of_their_mean_size": 12.0}, "CCSD(T) against ωB97M-V": {"on_each_member's_sign": {"agree": 2, "disagree": 1}, "on_each_pair's_order": {"agree": 3, "disagree": 0}, "mean_difference": 0.31, "mean_absolute_difference_as_percent_of_the_mean_size": 48.7, "mean_absolute_difference_in_changes_between_members_as_percent_of_their_mean_size": 12.6}}}]}